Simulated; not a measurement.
{"formula": "CdTe", "space_group": "P6_422", "property": "point defect", "of": {"defect": "Cd on Te's site"}, "method": {"name": "r²SCAN+rVV10 supercell at one k-point, searched from several starting structures in PBEsol, corrected for its size, and set against HSE06's band edges", "program": "VASP 6.6.1, with our DFT code for the band edges and the permittivity, and pydefect 0.10.1 for the correction"}, "notes": ["Charges from +2 to −4 were calculated, in a supercell of 54 atoms whose images lie 13.0 Å apart. There, at one mean-value k-point, away from Γ, VASP relaxed 24 defect structures with PBEsol, and then, with r²SCAN+rVV10, the best at each charge that the defect held. A relaxation stops, often at its first step in the second functional, once it is predicted to gain under 4 meV more in the first or 8 meV in the second, and that gain is counted. One that runs out of steps may have up to 50 meV left. The size correction (after Kumagai and Oba) uses a static permittivity of 17.2 to 17.9 by axis.", "Only the nearest neighbours are listed, so longer bonds may be left out.", "The remaining notes are on the crystal's structure and ground state.", "A real form can lie above another if it is made at high pressure or temperature. DFT can also misrank two forms, as r²SCAN puts rutile above anatase, and hcp Co above bcc.", "Without spin–orbit coupling, a narrow gap in r²SCAN+rVV10 of a compound of Sb, Te, Hg or Tl can be too wide as well as too narrow."], "caution": "Some of these results are doubtful; see the notes after them.", "structure": {"cell": {"a": 4.526, "c": 10.426}, "sites": [["Cd", "3c", 0.5, 0, 0], ["Te", "3d", 0.5, 0, 0.5]], "relaxed_in": "r²SCAN+rVV10", "starting_structure": "a calculated one from the Materials Project"}, "values": {"host_band_gap_eV": 0.92, "stable_charges": [2, 0], "further_charges_may_be_stable": true, "transition_levels": [{"charges": "+2/0", "above_valence_band_eV": 0.67, "below_conduction_band_eV": 0.25}], "formation_energy_with_fermi_level_at_valence_band_top_eV": {"+2": 0.23, "+1": 0.95, "0": 1.56, "-1": 2.87, "-2": 3.92}, "formation_energy_with_fermi_level_in_mid_gap_eV": 1.15, "growth_for_these_energies": {"favours_the_defect": "most", "chemical_potentials_from_elements_at_0_K_eV": {"Cd": 0.0, "Te": -0.89}, "in_equilibrium_with": ["elemental Cd"]}, "opposite_growth": {"chemical_potentials_from_elements_at_0_K_eV": {"Cd": -0.86, "Te": -0.03}, "in_equilibrium_with": ["solid CdTe₂ (structure by analogy)"], "adds_to_formation_energy_eV": 1.73}, "capture_of_a_carrier": {"charge_before": 0, "captures": "hole", "zero_phonon_line_eV": 0.61, "relaxation_energy_eV": 0.49, "mean_phonon_energy_meV": 8, "huang_rhys_factor": 58.1, "classical_barrier_to_nonradiative_capture_eV": 0.01, "emission_peak_if_radiative_eV": null, "emission_width_at_300_K_eV": null}}, "ground_state": {"method": "r²SCAN+rVV10", "program": "our DFT code", "energy_above_hull_meV_per_atom": 72, "magnetic_order": "none"}, "notes_on_the_results": {"notes": ["From another starting structure this defect rearranged the whole cell, so a lower form exists, its energies are upper limits, and its levels may be wrong.", "Aligned by the mean electrostatic potential, HSE06's valence-band top lies 0.20 eV below r²SCAN+rVV10's, and its conduction-band bottom 0.10 eV above r²SCAN+rVV10's, whose gap is 0.62 eV with the supercell's settings. These values leave out spin–orbit coupling, which narrows the ground state's gap by 0.09 eV. Unless it is said below, a deep level stays put while those edges move, so its depth changes by that edge's shift.", "The level (+2/0) takes more than one electron at once, but there the charge +1 lies 0.05 eV higher, so near that a negative U isn't shown. No negative state was found to be stable in the gap (though the crossing (0/−1) lies only 0.39 eV inside the conduction band).", "At a charge of 0, it has 4 Cd at 2.84 Å, where Te had 4 Cd at 2.85 Å. At a charge of +2, it has 3 Cd at 2.97 to 3.59 Å and 2 Te at 3.49 to 3.61 Å, where Te had 4 Cd at 2.85 Å (of which 2 Cd are now 3.76 to 4.48 Å away), and lies 1.0 Å off the site, and 2 Cd atoms have moved 1.1 to 1.2 Å away from the defect's site.", "At a charge of −2 it or the atoms near it can rearrange, but the best such structure that was found misses being stable by 0.52 eV where it comes nearest: it has 6 Cd at 2.78 to 2.89 Å, where Te had 4 Cd at 2.85 Å, and 3 Cd atoms have moved 1.3 to 1.6 Å off their sites.", "At a charge of 0 the defect can capture a hole from the valence-band top, which frees 0.61 eV. The atoms then move, by 22.5 amu^½ Å in mass-weighted distance, and give 0.49 eV to phonons, so the emission peaks at 0.12 eV. Of that relaxation, 0.09 eV is the correction for the cell's size, mostly for the ions' polarisation beyond it. The motion and its forces are only those within the cell. By the forces that set off that motion, the phonons' mean energy is 8 meV, and so the Huang–Rhys factor is 58. That makes the band 0.15 eV wide at half its height in the cold, and 0.38 eV at 300 K. The two states' parabolas cross 0.01 eV up, which is the classical barrier to capture without light. Any error in HSE06's gap passes into these energies. This capture is at the level (+1/0), 0.61 eV above the valence-band top and 0.30 eV below the conduction-band bottom. That isn't among the levels above, since the state at a charge of +1 misses being stable by 0.05 eV where it comes nearest. In that state, with one unpaired electron and 61% of the atoms' spin on three Cd and two Te, it has 2 Cd at 2.77 Å, where Te had 4 Cd at 2.85 Å (of which 2 Cd are now 3.87 to 3.96 Å away), and lies 0.7 Å off the site, and 2 Cd atoms have moved 1.0 Å away from the defect's site. Stiff modes rule the phonons' mean energy, so the Huang–Rhys factor is a lower bound. By these energies so much of what the capture frees goes to phonons that it would hardly give light, so its peak and width are only for information. In our tests in GaN, this method's emission peaks were 0.15 to 0.9 eV too low.", "At a charge of −4 at least one starting structure didn't settle, or rearranged the whole cell, and is left out.", "With the Fermi level at the valence-band top, the formation energy is 5.49 eV at a charge of −3 and 7.11 eV at −4. By these runs those charges are never stable, and in a larger cell the defect may not keep them.", "The remaining notes are on the crystal's structure and ground state.", "The crystal's relaxation began in space group P3_121 with 6 atoms in the primitive cell, and ended within 0.03 Å of the higher symmetry of space group P6_422.", "The crystal lies 72 meV per atom above another structure of this formula, a measured one (COD 9008840) in space group F-43m."], "on_the_method": {"known_error": "This sort of defect wasn't checked systematically, but donors' levels deeper than 0.1 eV were 0.4 eV from measured ones on average, and anion vacancies' 0.6 eV; formation energies were 0.5 eV off for Schottky and Frenkel pairs, nearly all in halides, and a like calculation of neutral oxygen vacancies was 0.8 eV off."}}, "run_times": {"this_property": ["Our DFT code, r²SCAN single point, 2 runs (6 atoms): 9 s (75 k-points) and 12 s (243 k-points) on 4 vCPUs (AMD EPYC).", "Our DFT code, r²SCAN single point with band energies, 2 runs (6 atoms, 144 k-points): 11 s (bands at 6 k-points) and 19 s (bands at 70 k-points) on 4 vCPUs (AMD EPYC).", "Our DFT code, HSE06 single point with band energies (6 atoms, 72 k-points, bands at 1 k-point): 45 s on 16 vCPUs (AMD EPYC).", "Our DFT code, r²SCAN single point with band energies (6 atoms, 144 k-points, bands at 4 k-points): 11 s on 4 vCPUs (AMD EPYC).", "Our DFT code, r²SCAN DFPT Γ-point phonons, permittivity and Born charges with their ground state (6 atoms, 144 k-points, further k-points of its own for the field's response): 56 s on 16 vCPUs (AMD EPYC).", "pydefect, finite-size charge corrections, 28 runs: 2 to 3 s each on 4 vCPUs (AMD EPYC), summing to 65 s.", "Its runs, timed or not, include those on the perfect crystal, and any on an element, but not those behind its hull of competing phases."]}}